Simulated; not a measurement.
{"formula": "NaTlSe", "space_group": "Pnma", "property": "band gap", "method": {"name": "HSE06, without phonons or spin–orbit coupling, but for the values that name the coupling", "program": "dft", "known_error": "In our tests on 56 compounds of Tl, Pb or Bi, HSE06 without spin–orbit coupling missed the measured gap by 0.5 eV on average, and was usually too wide."}, "notes": ["HSE06's band edges were sought on its k-mesh, at points where the ground state's bands lie at or near their edges, and where its own levels pointed to a narrower gap. So a place that symmetry doesn't fix is usually taken from those bands, and is only rough.", "The change that spin–orbit coupling makes to the gap is from HSE06 made self-consistent with it.", "In our tests on 16 gaps under 4 eV, HSE06 with the coupling was 0.2 eV narrower than measured on average, and it can be 1 eV narrower in an ionic crystal.", "Coordinates of k are in the reciprocal axes of the conventional cell."], "values": {"band_gap_eV": 1.63, "gap_type": "indirect", "valence_top_at": "near k = (0, 0.2, 0)", "conduction_bottom_at": "near k = (0, 0.45, 0.29)", "least_direct_gap_eV": 1.74, "least_direct_gap_at": "near k = (0, 0.21, 0)", "band_gap_with_spin_orbit_eV": 1.35, "least_direct_gap_with_spin_orbit_eV": 1.61}, "structure": {"cell": {"a": 9.653, "b": 4.617, "c": 7.495}, "sites": [["Na", "4c", 0.1205, 0.25, 0.1004], ["Tl", "4c", 0.0786, 0.25, 0.6359], ["Se", "4c", 0.3176, 0.25, 0.3805]], "relaxed_in": "r²SCAN+rVV10", "starting_structure": "a calculated one from the Alexandria database"}, "ground_state": {"method": "r²SCAN+rVV10", "program": "dft", "energy_above_hull_meV_per_atom": 8, "band_gap_eV": 1.45, "band_gap_with_spin_orbit_eV": 1.17, "magnetic_order": "none"}, "run_times": {"this_property": ["HSE06 single point with band energies, 2 runs (12 atoms): 27 s (18 k-points, bands at 4 k-points) and 35 s (54 k-points, bands at 7 k-points) on 16 vCPUs (Intel Xeon).", "HSE06+SOC single point with band energies (12 atoms, 18 k-points, bands at 4 k-points): 2.3 min on 32 vCPUs (Intel Xeon).", "Together these used 90 vCPU-minutes."]}}